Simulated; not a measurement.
{"material": "amorphous As₁₃Se₈₇", "nominal_atomic_percent": {"As": 13.0, "Se": 87.0}, "how_its_cells_were_made": "A learned potential (a NEP) cooled 6 melts of about 100 atoms (starting temperature 1200 K) at 0.7 K/ps, under 0.3 GPa, and another, PET-MAD, annealed them. VASP, in r²SCAN+rVV10 without spin, then relaxed each glass's atoms and volume at 0 K. The melts were cooled under a load, which was chosen to bring six trial glasses near their measured densities. So fast a quench leaves more disorder than a real glass has, and the composition may really crystallise or unmix.", "cell": "Number 2 of 6. One cell's values scatter about the glass's.", "atoms_in_the_cell": {"As": 12, "Se": 85}, "structure": {"method": "A learned potential's quench, last relaxed in r²SCAN+rVV10 by our DFT code.", "cubic_cell_side_angstrom": 14.296, "positions_angstrom": {"As": [[10.3, 2.64, 11.64], [7.48, 10.64, 0.93], [8.28, 4.43, 2.31], [11.68, 0.3, 6.91], [12.66, 4.36, 4.84], [12.51, 8.05, 13.96], [12.8, 12.33, 1.86], [2.49, 8.36, 7.83], [1.89, 3.77, 12.49], [5.65, 4.59, 11.38], [10.09, 7.27, 3.77], [11.27, 6.5, 6.84]], "Se": [[6.55, 9.03, 13.72], [13.86, 7.23, 3.36], [2.44, 10.32, 6.42], [8.82, 7.76, 1.79], [5.97, 9.2, 4.43], [12.24, 0.48, 4.51], [1.83, 4.55, 5.37], [2.33, 2.35, 8.8], [7.65, 12.49, 13.69], [4.4, 9.42, 0.3], [14.02, 11.37, 11.35], [4.41, 5.31, 8.26], [12.51, 12.48, 7.69], [8.35, 14.0, 1.08], [10.12, 7.98, 8.35], [4.36, 9.19, 9.13], [6.84, 6.44, 10.21], [11.29, 9.74, 12.67], [7.28, 3.09, 8.52], [13.18, 9.46, 6.97], [10.61, 6.53, 11.15], [0.83, 4.14, 8.53], [1.72, 0.89, 10.56], [4.83, 3.48, 3.8], [14.07, 3.22, 13.52], [9.24, 9.17, 5.07], [5.83, 3.94, 6.87], [3.64, 9.3, 11.35], [11.34, 6.02, 13.29], [5.99, 13.6, 9.81], [13.23, 3.62, 11.35], [12.36, 9.8, 10.56], [14.15, 7.43, 10.5], [2.2, 12.51, 13.17], [0.43, 1.29, 1.93], [7.04, 1.61, 12.5], [11.21, 4.29, 7.95], [3.64, 8.9, 3.8], [11.89, 4.13, 2.58], [0.41, 13.32, 8.18], [9.56, 11.51, 7.55], [2.73, 0.91, 2.1], [0.32, 7.9, 12.79], [9.19, 2.29, 3.31], [0.19, 2.79, 5.08], [12.21, 8.87, 3.08], [4.07, 11.51, 12.18], [2.77, 0.66, 5.7], [7.67, 1.81, 5.03], [6.07, 0.33, 4.04], [3.63, 13.54, 7.26], [5.99, 14.12, 7.54], [9.79, 9.81, 1.07], [0.13, 10.52, 1.52], [0.42, 9.81, 5.26], [4.02, 7.66, 1.86], [1.11, 11.49, 9.51], [6.86, 11.42, 9.97], [13.51, 7.13, 7.43], [4.45, 6.14, 12.78], [7.9, 5.76, 4.17], [13.58, 12.88, 4.05], [4.02, 6.95, 6.55], [2.14, 11.63, 1.08], [8.67, 4.89, 8.98], [6.14, 11.16, 5.63], [1.71, 5.9, 9.84], [9.19, 11.59, 9.87], [10.63, 3.32, 5.75], [12.25, 1.55, 10.78], [8.71, 0.97, 10.95], [13.84, 14.04, 0.41], [8.24, 8.11, 6.88], [3.0, 13.57, 3.72], [7.1, 12.54, 3.92], [8.49, 7.5, 11.62], [3.06, 1.67, 12.34], [2.85, 4.81, 3.28], [10.51, 2.41, 14.06], [13.61, 5.58, 1.7], [10.57, 0.18, 0.48], [7.38, 3.88, 12.88], [3.35, 4.61, 14.21], [9.39, 13.71, 6.79], [6.05, 3.6, 1.8]]}}, "density": {"method": "The volume that VASP's r²SCAN+rVV10 gave after the learned potential's quench.", "known_error": "It was about 4% under the measured density in 32 chalcogenide glasses and films.", "g_per_cm3": 4.33}, "thermal_conductivity": {"method": "Calculated by the harmonic theory of Allen and Feldman, in r²SCAN+rVV10 without spin, by our plane-wave PAW DFT code. That relaxed the cell's atoms again at its volume, to 0.003 eV/Å, and found its force constants by perturbation theory, at 300 eV and Γ. They were interpolated to 4×4×4 wavevectors, with the long-ranged forces of the Born charges. A mode's diffusivity sums its couplings to the others by the heat flux, and we gave that sum's delta function a Gaussian's standard deviation of 0.36 meV, which is four spacings of the lower half of the modes. The modes have Bose–Einstein statistics, and the structure is frozen at every temperature. Anharmonicity, the long free paths of sound waves, any electrons' heat and a film's interfaces are left out.", "known_error": "It usually reads low, and it failed its check on changes. For about 35 chalcogenide glasses and films at room temperature, it gave a median of about 0.75 of the measured value, and 0.6 to 1.15 for eight in ten. Most bulk selenides read about 0.7, as did Ge₂Sb₂Te₅, the best-measured film, while one laboratory's films and two Te-rich glasses mostly read high. It followed the changes among bulk Ge–Ga–Se glasses, but among like tellurides it did worse than assuming none. Other temperatures are unchecked, and many such glasses soften or crystallise below 600 K.", "at_300_k_w_per_m_k": 0.155, "along_x_y_and_z_at_300_k_w_per_m_k": [0.172, 0.143, 0.15], "by_temperature_w_per_m_k": {"100 K": 0.143, "150 K": 0.15, "200 K": 0.153, "250 K": 0.154, "300 K": 0.155, "400 K": 0.156, "500 K": 0.156, "600 K": 0.156}}, "dielectric_response": {"method": "Perturbation theory in r²SCAN+rVV10 by our DFT code, on one shifted k-point, with the ions' part from the harmonic modes at Γ. One soft mode can dominate that part in a cell.", "known_error": "These weren't checked against measurements, and defect levels in a quenched cell's gap can inflate them. In 99 chalcogenide cells the electronic constant was a median 6% above that of a method in VASP, and the static one 9%.", "electronic_dielectric_constant": 8.39, "static_dielectric_constant": 17.4, "mean_born_charges_e": {"As": 1.72, "Se": -0.24}}, "run_times": ["r²SCAN+rVV10 relaxation, perturbation theory with a field and Allen–Feldman sums in our DFT code (97 atoms): 1,230 s on 16 vCPUs (AMD EPYC)."]}